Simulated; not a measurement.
{"formula": "Ti4CuGaC2", "space_group": "P-6m2", "property": "electric field gradients and quadrupole couplings", "method": {"name": "r²SCAN", "program": "dft", "known_error": "In our tests on 74 crystals, none a known magnet or with a U, 83 quadrupole couplings lay typically 10% from the measured ones, but small ones can be far off, and in four salts with nearly degenerate d orbitals Fe's Mössbauer splittings were mostly 1.6 to 3 times too large."}, "notes": ["The gradients are for atoms at rest. Vzz is the tensor's principal value of largest size. A coupling is the size of eQVzz/h, for the isotope's tabulated quadrupole moment Q (Stone, IAEA, INDC(NDS)-0833, 2021). A site's number counts its element's sites in the structure's order.", "The gradients are those of the magnetic state, whose order, uneven filling of the orbitals or slight distortion can give a site a gradient or an asymmetry that the structure's symmetry forbids. Where it makes a site's atoms differ, the largest is given. An NQR line leaves out the hyperfine field of that order, which would split it."], "caution": "Some of these results are doubtful; see the notes after them.", "structure": {"cell": {"a": 3.041, "c": 13.25}, "sites": [["Ti", "2g", 0, 0, 0.3339], ["Ti", "2h", "1/3", "2/3", 0.1579], ["Cu", "1a", 0, 0, 0], ["Ga", "1d", "1/3", "2/3", 0.5], ["C", "2i", "2/3", "1/3", 0.2473]], "relaxed_in": "r²SCAN", "starting_structure": "a calculated one from the Open Quantum Materials Database"}, "values": {"sites": {"Ti1": {"Vzz_1e21_V_per_m2": 2.02, "asymmetry": 0.0, "isotope": "49Ti", "quadrupole_coupling_size_MHz": 12.1, "highest_NQR_line_MHz": 2.59}, "Ti2": {"Vzz_1e21_V_per_m2": 1.94, "asymmetry": 0.0, "isotope": "49Ti", "quadrupole_coupling_size_MHz": 11.6, "highest_NQR_line_MHz": 2.49}, "Cu": {"Vzz_1e21_V_per_m2": -4.81, "asymmetry": 0.0, "Vzz_axis": "along c", "isotope": "63Cu", "quadrupole_coupling_size_MHz": 25.6, "highest_NQR_line_MHz": 12.8}, "Ga": {"Vzz_1e21_V_per_m2": -15.4, "asymmetry": 0.0, "isotope": "69Ga", "quadrupole_coupling_size_MHz": 63.7, "highest_NQR_line_MHz": 31.9}, "C": {"Vzz_1e21_V_per_m2": 0.21, "asymmetry": 0.0}}}, "ground_state": {"method": "r²SCAN", "program": "dft", "energy_above_hull_meV_per_atom": 87, "magnetic_order": "ferromagnetic", "kind_of_order_is_decided_in_this_method": false}, "notes_on_the_results": {"notes": ["By Löwdin's projections, Cu's d orbitals hold 9.70 electrons, and dxy + dx²−y² − (dxz + dyz)/2 − dz² is +0.03, with z along the axis of Vzz. These counts move charge from anions to cations, so they compare only between sites with like neighbours, and to about 0.03 electron. A positive imbalance makes Vzz more positive, but uneven p orbitals, which aren't counted, often outweigh it.", "At Ti1, Ti2, Ga and C, a coarser mesh of k-points may change the gradient by up to a quarter, or by 0.04 × 10²¹ V/m² where it is small.", "The remaining notes are on the crystal's structure and ground state.", "The magnetic order is undecided, since a rougher run with opposed spins, which are slight within the atomic spheres, ended near or below parallel spins and wasn't followed up. DFT often gives a metal weak moments that the real one lacks, so this one's may not be real."]}, "run_times": {"this_property": ["r²SCAN single point with electric field gradients, 2 runs (8 atoms, spin-polarised): 36 s (2,205 k-points) and 83 s (5,103 k-points) on 16 vCPUs (AMD EPYC).", "r²SCAN single point (8 atoms, 1,024 k-points, spin-polarised): 94 s on 4 vCPUs (AMD EPYC).", "Together these used 38 vCPU-minutes."]}}